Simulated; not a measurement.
{"formula": "Ca2SnO4", "space_group": "Pbam", "property": "thermal expansion", "method": {"name": "the quasi-harmonic approximation to first order (Grüneisen's relation), by finite displacements in r²SCAN", "program": "The DFT code for the forces and stresses, with our own scripts for the phonons and their sums", "known_error": "In our test of r²SCAN on 31 insulators without moments, mostly simple and all bonded in three dimensions, the mean coefficient near 300 K was typically 9% from the measured one, and nine in ten were within 20%, while the seven whose axes were compared, all uniaxial, were typically 1 × 10⁻⁶/K off along an axis and 4 at worst, which a crystal that expands more may exceed."}, "notes": ["The phonons are frozen waves at 6 special wavevectors, in supercells of up to 56 atoms, with the crystal pulled and pushed by up to 0.8%.", "The modes and the stiffness are kept as at 0 K, so above 300 K a real crystal's coefficient usually rises further than these do.", "The full quasi-harmonic approximation, which lets the crystal soften as it swells and here, as a simplification, takes each frequency as a straight line in the strain, tends to overshoot in insulators.", "The listed modes are at the volume of 0 K, and their Grüneisen parameters are for pressure from all sides. A single mode's is less sure than a group's, above all at a low frequency.", "Left out are defects, melting and other changes of phase, and any anharmonicity beyond the modes' shift with strain.", "A mean coefficient is over the directions, and at one temperature unless a range is named. The bulk moduli are Reuss's bound. Those at 0 and 300 K are the static lattice's at those temperatures' volumes, so they have only the softening that comes from swelling. The modes are grouped by frequency, and their Grüneisen parameters are weighted by heat capacity. Those, the thermal pressures and any compliances are at the volume of 0 K with zero-point motion, and the mean coefficient is the thermal pressure over three times the modulus there.", "Wavevectors q are in the reciprocal axes of the conventional cell.", "The values leave out spin–orbit coupling.", "The remaining notes are on the crystal's structure and ground state.", "The gap in r²SCAN is typically 20 to 30% too narrow, by our tests."], "structure": {"cell": {"a": 5.743, "b": 9.717, "c": 3.266}, "sites": [["Ca", "4g", 0.0702, 0.3184, 0], ["Sn", "2b", 0, 0, 0.5], ["O", "4g", 0.2274, 0.0483, 0], ["O", "4h", 0.1357, 0.8073, 0.5]], "relaxed_in": "r²SCAN", "starting_structure": "a measured one from the Crystallography Open Database"}, "values": {"mean_linear_expansion_at_300_K_1e-6_per_K": 9.7, "expansion_by_axis_at_300_K_1e-6_per_K": {"a": 9.8, "b": 10.3, "c": 8.9}, "thermal_pressure_by_axis_at_300_K_MPa_per_K": {"a": 3.9, "b": 3.5, "c": 3.8}, "compliances_at_0_K_per_TPa": {"S11": 4.77, "S22": 7.69, "S33": 4.68, "S12": -2.16, "S13": -0.3, "S23": -2.2}, "mean_linear_expansion_by_temperature_1e-6_per_K": {"100 K": 3.7, "200 K": 7.8, "300 K": 9.7, "400 K": 10.5, "500 K": 11.0, "700 K": 11.4, "1000 K": 11.6, "1300 K": 11.7}, "mean_linear_expansion_from_300_to_1000_K_1e-6_per_K": 11.1, "fully_quasi_harmonic_expansion_at_300_K_1e-6_per_K": 10.1, "mean_gruneisen_parameter_at_300_K": 1.47, "mean_frequency_by_third_of_the_modes_cm-1": {"lowest": 170, "middle": 324, "highest": 496}, "gruneisen_parameter_by_third_of_the_modes": {"lowest": 1.6, "middle": 1.6, "highest": 1.2}, "part_of_mean_expansion_by_third_of_the_modes_1e-6_per_K": {"lowest": 4.1, "middle": 3.5, "highest": 2.1}, "thermal_pressure_at_300_K_MPa_per_K": 3.7, "zero_point_swelling_percent_of_volume": 0.8, "volume_at_300_K_Å3_per_atom": 13.19, "density_at_300_K_g_per_cm3": 4.73, "static_bulk_modulus_GPa": 132, "bulk_modulus_at_0_K_GPa": 128, "bulk_modulus_at_300_K_GPa": 125, "heat_capacity_at_constant_pressure_at_300_K_J_per_K_mol_atoms": 20.2, "specific_heat_at_300_K_J_per_g_K": 0.538, "calculated_wavevectors": [{"at": "q = (0, 1/2, 0)", "percent_of_zone": 12.5, "modes_as_cm-1_and_gruneisen_parameter": [[66, 1.7], [66, 1.7], [68, 0.7], [68, 0.7], [100, 1.6], [100, 1.6], [154, 0.7], [154, 0.7], [177, 2.5], [177, 2.5], [186, 2.38], [186, 2.38], [193, 1.98], [193, 1.98], [259, 1.68], [259, 1.68], [273, 1.77], [273, 1.77], [325, 1.75], [325, 1.75], [333, 1.72], [333, 1.72], [339, 1.9], [339, 1.9], [373, 1.43], [373, 1.43], [373, 1.72], [373, 1.72], [384, 0.93], [384, 0.93], [409, 1.49], [409, 1.49], [458, 1.33], [458, 1.33], [483, 1.22], [483, 1.22], [510, 1.07], [510, 1.07], [598, 0.97], [598, 0.97], [640, 0.89], [640, 0.89]]}, {"at": "q = (1/2, 1/2, 0)", "percent_of_zone": 12.5, "modes_as_cm-1_and_gruneisen_parameter": [[83, 1.0], [83, 1.0], [105, 1.2], [105, 1.2], [127, 2.8], [127, 2.8], [140, 1.1], [140, 1.1], [162, 1.7], [162, 1.7], [168, 1.4], [168, 1.4], [203, 2.09], [203, 2.09], [257, 2.2], [257, 2.2], [271, 2.35], [271, 2.35], [291, 1.1], [291, 1.1], [326, 2.11], [326, 2.11], [341, 1.59], [341, 1.59], [372, 0.78], [372, 0.78], [374, 1.78], [374, 1.78], [408, 1.46], [408, 1.46], [421, 1.41], [421, 1.41], [424, 1.55], [424, 1.55], [498, 1.12], [498, 1.12], [544, 1.04], [544, 1.04], [609, 0.99], [609, 0.99], [611, 0.95], [611, 0.95]]}, {"at": "q = (0, 1/2, 1/4)", "percent_of_zone": 25.0, "modes_as_cm-1_and_gruneisen_parameter": [[95, 0.9], [95, 0.9], [111, 0.9], [111, 0.9], [165, 1.9], [165, 1.9], [179, 1.94], [179, 1.94], [197, 2.16], [197, 2.16], [221, 1.73], [221, 1.73], [238, 1.36], [238, 1.36], [258, 1.47], [258, 1.47], [278, 1.8], [278, 1.8], [289, 1.32], [289, 1.32], [325, 1.69], [325, 1.69], [332, 1.49], [332, 1.49], [383, 1.6], [383, 1.6], [393, 1.43], [393, 1.43], [395, 1.39], [395, 1.39], [422, 1.35], [422, 1.35], [450, 1.24], [450, 1.24], [511, 1.14], [511, 1.14], [512, 1.18], [512, 1.18], [578, 1.0], [578, 1.0], [602, 0.94], [602, 0.94]]}, {"at": "q = (1/2, 1/2, 1/4)", "percent_of_zone": 25.0, "modes_as_cm-1_and_gruneisen_parameter": [[122, 0.9], [122, 0.9], [136, 2.9], [136, 2.9], [145, 0.8], [145, 0.8], [170, 0.8], [170, 0.8], [192, 1.96], [192, 1.96], [233, 1.6], [233, 1.6], [240, 1.04], [240, 1.04], [264, 1.79], [264, 1.79], [267, 1.98], [267, 1.98], [281, 1.75], [281, 1.75], [327, 1.25], [327, 1.25], [347, 1.9], [347, 1.9], [372, 1.59], [372, 1.59], [401, 1.51], [401, 1.51], [419, 1.43], [419, 1.43], [425, 1.38], [425, 1.38], [437, 1.22], [437, 1.22], [489, 1.08], [489, 1.08], [530, 1.09], [530, 1.09], [579, 0.99], [579, 0.99], [588, 0.97], [588, 0.97]]}, {"at": "q = (0, 1/2, 1/2)", "percent_of_zone": 12.5, "modes_as_cm-1_and_gruneisen_parameter": [[135, 0.5], [135, 0.5], [138, 2.3], [138, 2.3], [174, 2.72], [174, 2.72], [181, 0.18], [181, 0.18], [202, 2.65], [202, 2.65], [252, 1.88], [252, 1.88], [270, 0.41], [270, 0.41], [273, 1.13], [273, 1.13], [288, 1.53], [288, 1.53], [302, 1.07], [302, 1.07], [315, 1.98], [315, 1.98], [323, 1.46], [323, 1.46], [379, 1.85], [379, 1.85], [387, 2.03], [387, 2.03], [419, 1.11], [419, 1.11], [419, 1.25], [419, 1.25], [465, 1.06], [465, 1.06], [504, 1.08], [504, 1.08], [522, 1.25], [522, 1.25], [550, 1.05], [550, 1.05], [575, 0.98], [575, 0.98]]}, {"at": "q = (1/2, 1/2, 1/2)", "percent_of_zone": 12.5, "modes_as_cm-1_and_gruneisen_parameter": [[131, 0.3], [131, 0.3], [142, 3.0], [142, 3.0], [183, 0.27], [183, 0.27], [185, 2.89], [185, 2.89], [208, 1.11], [208, 1.11], [238, 2.04], [238, 2.04], [279, 1.44], [279, 1.44], [288, 1.41], [288, 1.41], [292, 1.15], [292, 1.15], [295, 0.85], [295, 0.85], [308, 1.56], [308, 1.56], [354, 1.93], [354, 1.93], [369, 1.8], [369, 1.8], [416, 1.66], [416, 1.66], [418, 1.12], [418, 1.12], [420, 1.37], [420, 1.37], [455, 1.07], [455, 1.07], [474, 1.16], [474, 1.16], [525, 1.15], [525, 1.15], [557, 1.07], [557, 1.07], [565, 0.98], [565, 0.98]]}]}, "measured": ["The measured bulk modulus is 125 ± 5 GPa, at room temperature, by x-ray diffraction under pressure, on a powder (Anzellini et al., The Journal of Physical Chemistry C, 2024).", "Measured: bulk modulus 125 GPa (orthorhombic Pb2PtO4-type, 300 K, high-pressure synchrotron powder XRD).", "Measured: volume 13.02 Å³/atom (diffraction)."], "ground_state": {"method": "r²SCAN", "program": "dft", "energy_above_hull_meV_per_atom": 0, "magnetic_order": "none"}, "notes_on_the_results": {"notes": ["As a check, a set that samples the zone more coarsely (2 special wavevectors, in supercells of up to 28 atoms) gives a mean coefficient of 9.8 × 10⁻⁶/K and a mean Grüneisen parameter of 1.48. Along an axis the two sets' coefficients differ by up to 0.6 × 10⁻⁶/K. Both sets were chosen by the learned potentials PET-OMAD and PET-MAD, which give 11.1 and 10.7 × 10⁻⁶/K for the mean coefficient, on structures that the potentials relaxed and DFT didn't.", "In the coarser set of wavevectors, the Grüneisen parameters of the groups of modes differ by up to 0.10, and their mean frequencies by up to 4%.", "No mode at these wavevectors has a negative Grüneisen parameter.", "In DFT the crystal has no imaginary mode at the wavevectors that were calculated for these numbers, near the volume that zero-point motion gives it. It is stable throughout the zone in the learned potentials PET-OMAD, PET-MAD and PET-OMat, on structures that the potentials relaxed and DFT didn't.", "A separate calculation of its harmonic spectrum, by frozen waves, found no imaginary mode at its own wavevectors."]}, "run_times": {"this_property": ["The learned potential PET-OMAD, relaxation, and quasi-harmonic phonons in supercells (14-atom unit cell): 1.8 min on 4 vCPUs (Intel Xeon).", "The learned potential PET-MAD, relaxation, and quasi-harmonic phonons in supercells (14-atom unit cell): 3.0 min on 4 vCPUs (Intel Xeon).", "The learned potential PET-OMat, relaxation, and quasi-harmonic phonons in supercells (14-atom unit cell): 1.8 min on 4 vCPUs (Intel Xeon).", "r²SCAN single point, 190 runs: from 12 s (14 atoms, 112 k-points) to 54 s (28 atoms, 24 k-points) on 4 vCPUs (AMD EPYC), summing to 97 min.", "r²SCAN single point, 72 runs (56 atoms): from 20 s (16 k-points) to 75 s (18 k-points) on 16 vCPUs, summing to 32 min.", "Together these used 16 vCPU-hours."]}}